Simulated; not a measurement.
{"formula": "ErCuW2O8", "space_group": "P2/c", "property": "relaxed structure and formation energy", "method": {"name": "r²SCAN", "program": "our DFT code", "known_error": "On compounds of trivalent lanthanides with 4f in the core in our tests, it missed measured volumes by 1.5% and five formation enthalpies by 0.1 eV per atom on average. Its competing phases and elements may have used any of our builds. Put on one zero, their energies agreed within 0.13 meV per atom in nine of ten, but about one magnetic run in fifty ended in another state."}, "notes": ["A learned potential took the relaxation's first steps, and DFT finished it. No distortion of lower symmetry was looked for, except any that an order of spins or orbitals brings, so the crystal may be unstable against one.", "The values with spin–orbit coupling rest on a further run, with no atom moved. All the others leave it out. In our tests on six compounds, our DFT code and VASP differed by 0.01 eV per atom on average in the coupling's effect on the formation energy.", "The hull is built from a list of measured and predicted phases of these elements, in the same method. Most of those were relaxed by a learned potential and then loosely by DFT, which in a few left the potential's cell as it was.", "A label such as O1 counts that element's sites, in the structure's order.", "Er is calculated as trivalent, with its 4f electrons held in the core, so their moment and levels are left out. Its PAW file is pslibrary's, regenerated with an added f projector that was set by agreement with VASP.", "Holding 4f in the core leaves false steps in formation energy from one lanthanide to the next. In our tests against measurement, and relative to La₂O₃, the sesquioxides in plain r²SCAN are bound too weakly by 0.4 eV for each Pr, 0.25 for Nd and 0.1 for Sm, and too strongly by up to 0.1 for Tb to Er and 0.2 for Tm. Gd's and Lu's, with 4f in the valence, are 0.15 and 0.2 too weak on that scale. The steps are smaller in alloys. The energy above the hull mostly cancels these steps. r²SCAN binds monovalent Cu in oxides too weakly against divalent Cu and the metal, by about 0.1 eV for each Cu atom in our test against measurement. So it makes Cu₂O unstable against CuO and Cu, though the real one is stable. A frozen 4f shell overstates the lanthanides' contraction. In our r²SCAN tests against measured cells, insulators' volumes were typically 2% too large with Pr or Nd and 1 to 2% too small with Dy to Tm, against 0.5% too large with Y, La or Lu.", "r²SCAN puts Cu's and Ag's filled d levels too high, so such a compound's gap is typically 0.8 to 1.5 eV too narrow, and can close.", "Its values with spin–orbit coupling are our DFT code's without it, plus the changes that VASP finds in r²SCAN, since our DFT code can't add it with our PAW files that hold 4f electrons in the core."], "structure": {"cell": {"a": 4.982, "b": 5.845, "c": 10.828, "beta": 114.04}, "sites": [["Er", "2e", 0, 0.188, 0.25], ["Cu", "2f", 0.5, 0.7868, 0.25], ["W", "4g", 0.2352, 0.3217, 0.9844], ["O", "4g", 0.1513, 0.4143, 0.6143], ["O", "4g", 0.2137, 0.1305, 0.1095], ["O", "4g", 0.2712, 0.1306, 0.8621], ["O", "4g", 0.3478, 0.387, 0.4056]], "relaxed_in": "r²SCAN", "before_relaxation": {"source": "a calculated one from the Materials Project", "space_group": "P2/c", "cell": {"a": 5.082, "b": 5.985, "c": 10.985, "beta": 114.71}, "sites": [["Er", "2e", 0, 0.1659, 0.25], ["Cu", "2f", 0.5, 0.7839, 0.25], ["W", "4g", 0.2378, 0.331, 0.989], ["O", "4g", 0.1617, 0.4104, 0.6107], ["O", "4g", 0.2165, 0.1343, 0.1122], ["O", "4g", 0.2687, 0.139, 0.8635], ["O", "4g", 0.3394, 0.3854, 0.4028]]}}, "values": {"formation_energy_eV_per_atom": -2.48, "energy_above_hull_meV_per_atom": 13, "band_gap_eV": 1.1, "gap_is_direct": false, "least_direct_gap_eV": 1.26, "density_g_per_cm3": 8.38, "volume_Å3_per_atom": 12.0, "magnetic_order_without_4f_moments": "none", "formation_energy_with_spin_orbit_eV_per_atom": -2.458, "band_gap_with_spin_orbit_eV": 1.07, "least_direct_gap_with_spin_orbit_eV": 1.21, "dimensions_of_bonding": 3, "is_polar": false, "nearest_neighbours_Å": {"W–O": 1.79, "Cu–O": 2.03, "Er–O": 2.19}, "neighbours": {"Er": "6 O (2 at 2.19, 2 at 2.21 and 2 at 2.33 Å) [ErO₆ octahedron, angles 74 to 116°; 2 more O at 3.01 Å]", "Cu": "6 O (2 at 2.03, 2 at 2.12 and 2 at 2.57 Å) [CuO₆ octahedron, uneven bonds, angles 77 to 113°]", "W": "6 O at 1.79 to 2.24 Å [WO₆ octahedron, uneven bonds, angles 72 to 104°]", "O1": "2 W at 1.86 and 2.24 Å and 1 Cu at 2.12 Å", "O2": "1 W at 1.79 Å, 1 Er at 2.21 Å and 1 Cu at 2.57 Å", "O3": "1 W at 1.80 Å, 1 Cu at 2.03 Å (W–O–Cu 123°) and 1 Er at 2.33 Å", "O4": "2 W at 1.97 and 2.08 Å and 1 Er at 2.19 Å"}, "shortest_distances_of_other_pairs_Å": {"W–W": 3.25, "Cu–W": 3.36, "Er–Cu": 3.42, "Er–W": 3.61}, "lowest_mixture_of_other_formulas": [{"formula": "Er2W3O12", "space_group": "C2/c", "share_of_atoms": 0.708, "formation_energy_eV_per_atom": -2.885, "structure_is_from": "the Materials Project"}, {"formula": "WO3", "space_group": "Pbcn", "share_of_atoms": 0.167, "formation_energy_eV_per_atom": -2.313, "structure_is_from": "the Materials Project"}, {"formula": "CuO", "space_group": "C2/c", "share_of_atoms": 0.083, "formation_energy_eV_per_atom": -0.771, "structure_is_from": "the Materials Project"}, {"formula": "Cu", "share_of_atoms": 0.042}], "energy_above_that_mixture_meV_per_atom": 13}, "notes_on_the_results": {"notes": ["Through its 6 O, Er shares edges with 2 Cu, and corners with 8 W. Through its 6 O, Cu shares edges with 2 Er, and corners with 8 W. Through its 6 O, W shares edges with 2 W, and corners with 4 Er and 4 Cu.", "The formation energy is relative to hcp Er (taken without spin, though weak 5d moments would lower that metal by about 20 meV per atom in r²SCAN with 4f frozen), fcc Cu, bcc W and O₂ molecules.", "Another structure of this formula, one from the Materials Project in space group P-1, lies 10 meV per atom above the crystal.", "No lower state came from starting with parallel or opposed spins.", "The band gap is indirect, from the zone-boundary point k = (0.5, 0.5, 0) to the zone-boundary point k = (0, 0.5, 0). The least direct gap lies at a point near k = (0.25, 0.5, 0.14). Here k is in the reciprocal axes of the conventional cell.", "In VASP's r²SCAN, the gap with spin–orbit coupling is 1.07 eV, against 1.10 eV without it."]}, "run_times": {"relaxation_and_ground_state": ["The learned potential PET-OMat, first guess at the structure, which DFT may not use (24 atoms): 8 s on 4 vCPUs (Intel Xeon).", "Our DFT code, r²SCAN single point, 3 runs (24 atoms): from 12 s (24 k-points, light settings) to 35 s (36 k-points, spin-polarised) on 4 vCPUs (AMD EPYC), summing to 67 s.", "Our DFT code, r²SCAN single point (24 atoms, 140 k-points): 14 s on 16 vCPUs (AMD EPYC).", "Our DFT code, r²SCAN relaxation (24 atoms, 36 k-points, 7 steps): 16 s on 16 vCPUs (AMD EPYC).", "Our DFT code, r²SCAN single point with band energies, 3 runs (24 atoms, 36 k-points): from 8 s (bands at 20 k-points) to 15 s (bands at 95 k-points) on 16 vCPUs (AMD EPYC), summing to 32 s."]}}